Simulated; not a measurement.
{"material": "amorphous SiO₂/largely crystalline HfO₂ with an oxide layer of 50% Ca and 50% Sc", "family": "dipole layers between amorphous silica and largely crystalline hafnia", "design": {"dopant": "Sc", "codopant": "Ca", "share": 50}, "added_cations_1e14_per_cm2": {"Ca": 3.63, "Sc": 3.63}, "method": "Learned potentials made this structure. NEP89 quenched the two films, and PET-MAD relaxed them, and then, with every mass set to 25 u, melted the middle of the stack at 5000 K, held it at 3200 K for 4.5 ps, cooled it to 1400 K in 9 ps and then to 100 K, and relaxed it. r²SCAN at 500 eV (PAW, Γ point, dipole correction) then relaxed it for up to 12 steps, towards 0.12 eV/Å. Atoms tagged 0 stayed where the potentials put them, and those tagged 2 moved as one body. The undoped stacks' and crystalline oxides' values were calculated beforehand in the DFT code, with the same PAW files. A threshold shift is the vacuum step of a blank, which is the same stack with a layer of HfO₂, less this stack's.", "check_against_measurements": "This method missed its check: for six elements, differences between mean shifts were 0.32 V off, where 0.25 was allowed and predicting no change gives 0.44. That supports a large change's direction, and not its size. The other quantities are unchecked. No measured shift was compared for Ca. Measured with Sc alone, in other stacks: −0.05 V for a whole film of its oxide, with fixed charge taken out (Adachi et al., ECS Transactions 11(4), 157, 2007).", "limits": "There is no silicon channel, gate metal or fixed charge, and the layer was put at the interface by hand. The potentials have no explicit long-range electrostatics. PET-MAD's energies favour large dipoles more than r²SCAN's do, so it probably exaggerates differences between layers. The slab's free faces can set its gap. The melt's height is fixed by an assumed volume for each oxide, which the added thickness mostly repeats.", "note": "This is one small glass. Its step scatters from glass to glass by 0.6 to 1.2 V, depending on the layer, so only the mean of many is a prediction. A state's shares are as the DFT code divides it among the atoms, and another division would give other shares.", "zero_of_the_shifts": "The blank only adds HfO₂ to HfO₂, which should shift nothing, yet its vacuum step lies 0.26 ± 0.05 V from that of the stack with no layer, for an unknown cause. So the zero of these shifts is unsure by about that much, and those from the blank were mostly more negative than the measured ones.", "threshold_shift_of_all_cells_V": {"mean": -0.496, "standard_error": 0.076, "cells": 128, "mean_from_the_stack_with_no_layer": -0.231}, "r2SCAN": {"vacuum_step_hafnia_less_silica_eV": -0.373, "slab_gap_eV": 4.233, "highest_filled_state_shares": {"Si": 0.0, "O": 0.96, "Hf": 0.04, "Ca": 0.0, "Sc": 0.0}, "lowest_empty_state_shares": {"Si": 0.19, "O": 0.6, "Hf": 0.02, "Ca": 0.08, "Sc": 0.1}, "threshold_shift_V": -1.41, "largest_force_left_eV_per_angstrom": 0.056, "dopants": {"Ca": {"effective_coordination_number": 4.42, "oxygen_bond_angstrom": 2.291, "share_of_its_oxygens_on_Si": 0.38, "share_of_its_oxygens_on_Hf": 0.62}, "Sc": {"effective_coordination_number": 5.09, "oxygen_bond_angstrom": 2.101, "share_of_its_oxygens_on_Si": 0.41, "share_of_its_oxygens_on_Hf": 0.53}}, "Si_O_Si_bridges": 42, "oxygens_on_one_Si": 12, "O_O_bonds": 0}, "structure_from_the_learned_potentials": {"cell_angstrom": [10.5, 10.5, 29.0], "elements": "Si Si Si O O Si O Si O O O O O Si O Si O Si O O O Si O O Si O O O O O Si Si Si O Si Si O Si O O O O Si O Si O O O O O Si Si O O O Si Si O O O Si O O Si O O O O O O O O O O Hf O Hf Hf Hf O O Hf O O O O O O Hf Hf O Hf Hf O O Hf Hf O O Hf Hf Hf O O O Hf O Hf O Hf Hf O O O O O Hf O O Hf O O O O O O O O O O Hf O O O O O Hf O O Hf O O O Hf O Ca O Sc Ca Sc O O O O Ca O O Sc O O Ca Sc", "tags": "011111111000010101011101111100100011001111100111110000000001000010010111211122221121122112212122121221212111221211121122111121211211222121222221111111111111111111", "positions_angstrom": [[6.223, 4.49, 6.761], [5.834, 4.476, 9.74], [8.17, 2.726, 10.563], [4.684, 4.55, 13.462], [9.854, 8.746, 17.594], [2.63, 5.225, 10.179], [1.286, 4.617, 9.489], [9.37, 8.356, 11.962], [0.293, 7.996, 11.256], [4.187, 0.811, 6.11], [7.568, 8.087, 6.212], [6.368, 3.982, 8.289], [7.666, 4.291, 6.013], [5.037, 7.958, 12.622], [9.73, 7.758, 7.693], [5.226, 4.252, 14.983], [4.166, 2.169, 8.304], [7.855, 0.46, 12.29], [9.373, 4.705, 7.947], [8.483, 1.972, 11.991], [2.431, 0.505, 12.738], [3.453, 10.298, 11.738], [4.89, 8.663, 6.565], [9.335, 7.746, 13.431], [9.667, 6.175, 16.28], [6.573, 5.823, 10.253], [8.159, 7.7, 11.02], [7.03, 0.016, 10.963], [3.679, 10.112, 8.404], [10.27, 10.38, 7.421], [7.507, 0.212, 9.426], [9.988, 9.17, 8.434], [6.169, 7.696, 7.021], [6.127, 0.39, 8.586], [6.735, 7.432, 10.198], [3.347, 5.398, 13.015], [9.416, 6.224, 5.664], [9.2, 7.764, 6.158], [9.459, 3.68, 10.282], [2.581, 4.761, 11.733], [4.442, 0.089, 16.014], [4.377, 9.474, 12.87], [1.596, 8.205, 10.294], [8.571, 9.499, 9.112], [10.389, 3.931, 8.96], [5.582, 8.103, 11.089], [8.274, 1.637, 9.357], [6.657, 3.368, 10.681], [2.376, 6.822, 9.938], [9.218, 10.0, 12.231], [9.216, 4.729, 6.317], [3.746, 9.859, 6.784], [6.428, 7.874, 8.644], [5.076, 3.48, 6.155], [2.205, 9.547, 6.243], [0.645, 10.102, 6.087], [0.906, 2.618, 6.418], [0.977, 9.071, 9.055], [0.717, 1.18, 5.616], [4.192, 4.75, 9.742], [3.995, 2.358, 6.684], [5.842, 6.102, 6.723], [2.51, 2.918, 6.292], [4.596, 0.791, 9.067], [4.27, 0.751, 10.667], [0.59, 2.769, 8.038], [10.373, 3.712, 5.741], [2.711, 9.139, 10.922], [10.183, 8.895, 5.392], [8.419, 7.051, 15.746], [2.325, 5.454, 14.24], [6.161, 7.497, 13.656], [9.738, 4.647, 21.786], [6.26, 0.794, 17.831], [7.954, 3.733, 16.733], [2.785, 6.069, 17.86], [0.989, 0.512, 22.078], [6.238, 8.421, 23.175], [2.734, 3.174, 23.178], [6.238, 9.894, 21.786], [4.338, 5.177, 16.025], [9.865, 2.004, 19.497], [6.238, 1.922, 21.593], [1.047, 0.653, 19.936], [3.573, 8.08, 15.23], [4.486, 1.877, 23.551], [0.988, 1.882, 23.551], [4.544, 0.715, 19.83], [6.126, 2.051, 19.433], [9.738, 3.176, 23.178], [2.739, 9.897, 21.792], [9.669, 7.291, 19.467], [6.235, 3.173, 23.177], [4.49, 3.279, 19.761], [0.988, 7.13, 23.551], [9.741, 8.425, 23.18], [4.472, 9.909, 18.138], [2.738, 1.925, 21.592], [6.756, 4.766, 15.184], [4.488, 0.51, 22.077], [4.486, 5.759, 22.071], [8.06, 10.019, 18.004], [6.241, 7.171, 21.589], [4.424, 5.976, 19.934], [7.984, 1.878, 23.549], [0.995, 9.909, 18.264], [4.455, 8.49, 19.63], [2.757, 2.174, 19.486], [7.989, 7.128, 23.544], [0.987, 5.764, 22.075], [6.298, 7.381, 19.44], [0.984, 4.324, 23.604], [9.169, 3.384, 18.297], [1.04, 3.141, 19.684], [2.983, 3.394, 17.744], [4.486, 4.319, 23.599], [2.595, 6.58, 15.851], [0.976, 6.056, 19.942], [9.744, 1.927, 21.594], [2.739, 8.423, 23.178], [9.653, 6.038, 17.884], [2.721, 0.789, 17.962], [6.182, 8.788, 17.801], [7.96, 1.031, 19.85], [7.986, 4.32, 23.6], [7.975, 6.154, 20.008], [9.74, 9.897, 21.791], [2.683, 8.76, 17.809], [7.946, 9.842, 15.984], [6.237, 4.644, 21.786], [2.684, 7.367, 19.47], [7.974, 2.103, 15.825], [4.489, 7.126, 23.544], [2.737, 7.174, 21.591], [9.749, 7.176, 21.592], [0.924, 8.528, 19.678], [7.987, 5.759, 22.073], [9.841, 0.689, 17.98], [2.735, 4.647, 21.789], [7.988, 0.509, 22.078], [4.49, 9.567, 23.602], [7.987, 9.569, 23.603], [0.99, 9.573, 23.608], [4.566, 4.783, 18.268], [6.99, 0.439, 13.594], [0.892, 4.614, 18.167], [6.297, 3.532, 18.01], [6.506, 0.844, 15.477], [7.89, 6.064, 13.671], [2.872, 9.994, 14.671], [5.137, 2.673, 15.336], [8.056, 8.635, 19.495], [6.012, 6.182, 17.888], [0.563, 6.913, 15.865], [6.09, 7.421, 15.974], [2.138, 1.486, 15.124], [3.826, 6.875, 12.548], [9.629, 8.773, 15.373], [9.511, 4.679, 15.696], [0.806, 9.734, 14.924], [0.525, 1.155, 13.726], [3.453, 1.961, 16.324]]}, "structure_after_r2SCAN": {"cell_angstrom": [10.5, 10.5, 29.0], "elements": "Si Si Si O O Si O Si O O O O O Si O Si O Si O O O Si O O Si O O O O O Si Si Si O Si Si O Si O O O O Si O Si O O O O O Si Si O O O Si Si O O O Si O O Si O O O O O O O O O O Hf O Hf Hf Hf O O Hf O O O O O O Hf Hf O Hf Hf O O Hf Hf O O Hf Hf Hf O O O Hf O Hf O Hf Hf O O O O O Hf O O Hf O O O O O O O O O O Hf O O O O O Hf O O Hf O O O Hf O Ca O Sc Ca Sc O O O O Ca O O Sc O O Ca Sc", "tags": "011111111000010101011101111100100011001111100111110000000001000010010111211122221121122112212122121221212111221211121122111121211211222121222221111111111111111111", "positions_angstrom": [[6.223, 4.49, 6.761], [5.824, 4.478, 9.74], [8.159, 2.724, 10.553], [4.605, 4.602, 13.447], [9.749, 8.79, 17.567], [2.622, 5.238, 10.16], [1.281, 4.618, 9.473], [9.357, 8.351, 11.963], [0.297, 8.018, 11.271], [4.187, 0.811, 6.11], [7.568, 8.087, 6.212], [6.368, 3.982, 8.289], [7.666, 4.291, 6.013], [5.014, 7.98, 12.601], [9.73, 7.758, 7.693], [5.119, 4.298, 14.974], [4.166, 2.169, 8.304], [7.829, 0.462, 12.285], [9.373, 4.705, 7.947], [8.469, 1.97, 11.976], [2.372, 0.482, 12.692], [3.436, 10.306, 11.72], [4.89, 8.663, 6.565], [9.291, 7.737, 13.423], [9.568, 6.217, 16.265], [6.567, 5.821, 10.247], [8.17, 7.7, 10.988], [7.016, 0.023, 10.952], [3.679, 10.112, 8.404], [10.27, 10.38, 7.421], [7.506, 0.213, 9.424], [9.988, 9.17, 8.434], [6.169, 7.696, 7.021], [6.127, 0.39, 8.586], [6.735, 7.428, 10.197], [3.286, 5.461, 12.995], [9.416, 6.224, 5.664], [9.2, 7.764, 6.158], [9.451, 3.674, 10.271], [2.553, 4.795, 11.71], [4.348, 0.125, 15.98], [4.369, 9.498, 12.847], [1.595, 8.211, 10.296], [8.571, 9.499, 9.112], [10.389, 3.931, 8.96], [5.582, 8.108, 11.074], [8.27, 1.639, 9.344], [6.646, 3.364, 10.67], [2.355, 6.828, 9.902], [9.19, 9.998, 12.224], [9.216, 4.729, 6.317], [3.746, 9.859, 6.784], [6.428, 7.874, 8.644], [5.076, 3.48, 6.155], [2.205, 9.547, 6.243], [0.645, 10.102, 6.087], [0.906, 2.618, 6.418], [0.977, 9.071, 9.055], [0.717, 1.18, 5.616], [4.184, 4.758, 9.723], [3.995, 2.358, 6.684], [5.842, 6.102, 6.723], [2.51, 2.918, 6.292], [4.596, 0.791, 9.067], [4.255, 0.771, 10.659], [0.59, 2.769, 8.038], [10.373, 3.712, 5.741], [2.738, 9.136, 10.885], [10.183, 8.895, 5.392], [8.325, 7.106, 15.738], [2.235, 5.548, 14.192], [6.124, 7.507, 13.636], [9.62, 4.703, 21.758], [6.137, 0.839, 17.801], [7.838, 3.799, 16.738], [2.673, 6.103, 17.844], [0.871, 0.568, 22.052], [6.12, 8.477, 23.148], [2.616, 3.23, 23.151], [6.12, 9.951, 21.759], [4.207, 5.208, 16.002], [9.756, 2.049, 19.471], [6.12, 1.978, 21.566], [0.939, 0.704, 19.903], [3.515, 8.1, 15.214], [4.368, 1.934, 23.524], [0.87, 1.939, 23.524], [4.429, 0.763, 19.799], [6.005, 2.093, 19.409], [9.62, 3.232, 23.151], [2.621, 9.953, 21.765], [9.555, 7.338, 19.446], [6.117, 3.229, 23.15], [4.369, 3.324, 19.737], [0.87, 7.187, 23.524], [9.623, 8.481, 23.153], [4.363, 9.942, 18.122], [2.62, 1.981, 21.565], [6.641, 4.818, 15.194], [4.37, 0.567, 22.05], [4.368, 5.815, 22.044], [7.95, 10.076, 18.0], [6.123, 7.227, 21.562], [4.311, 6.025, 19.907], [7.866, 1.934, 23.522], [0.889, 9.95, 18.241], [4.336, 8.541, 19.606], [2.638, 2.213, 19.457], [7.871, 7.184, 23.517], [0.869, 5.82, 22.048], [6.188, 7.422, 19.412], [0.866, 4.381, 23.577], [9.064, 3.432, 18.283], [0.928, 3.184, 19.661], [2.868, 3.426, 17.71], [4.368, 4.375, 23.572], [2.508, 6.623, 15.84], [0.86, 6.107, 19.909], [9.626, 1.983, 21.567], [2.621, 8.479, 23.151], [9.531, 6.073, 17.863], [2.61, 0.822, 17.926], [6.078, 8.832, 17.79], [7.846, 1.075, 19.812], [7.868, 4.376, 23.573], [7.857, 6.201, 19.972], [9.622, 9.953, 21.764], [2.57, 8.788, 17.775], [7.837, 9.884, 15.976], [6.119, 4.7, 21.759], [2.564, 7.412, 19.446], [7.847, 2.161, 15.851], [4.371, 7.182, 23.517], [2.619, 7.23, 21.564], [9.63, 7.233, 21.565], [0.811, 8.583, 19.659], [7.869, 5.815, 22.046], [9.739, 0.736, 17.952], [2.617, 4.703, 21.762], [7.87, 0.565, 22.051], [4.372, 9.624, 23.576], [7.868, 9.625, 23.576], [0.872, 9.629, 23.581], [4.449, 4.822, 18.254], [6.961, 0.454, 13.582], [0.786, 4.66, 18.154], [6.186, 3.577, 17.999], [6.408, 0.878, 15.466], [7.853, 6.052, 13.707], [2.802, 10.003, 14.654], [5.023, 2.72, 15.316], [7.951, 8.688, 19.473], [5.89, 6.225, 17.855], [0.47, 6.942, 15.86], [5.996, 7.485, 15.949], [2.061, 1.471, 15.072], [3.782, 6.924, 12.506], [9.536, 8.814, 15.377], [9.384, 4.736, 15.652], [0.728, 9.729, 14.882], [0.464, 1.133, 13.663], [3.346, 1.987, 16.297]]}, "run_times": ["melt and quench of 2 cells with the learned potential PET-MAD, 64 runs (162 atoms): 2,606 to 8,072 s each on 4 vCPUs (AMD EPYC, Intel Xeon).", "r²SCAN relaxation, 128 runs (162 atoms): 84 to 991 s each on 16 vCPUs (AMD EPYC, Intel Xeon).", "HSE06 single point, 4 runs (162 atoms): 425 to 813 s each on 16 vCPUs (AMD EPYC, Intel Xeon)."]}